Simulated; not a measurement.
{"formula": "Zr3CoRu2", "space_group": "P4/mmm", "property": "orbital make-up of the electronic states", "method": {"name": "r²SCAN, with Löwdin's projections of the states", "program": "our DFT code", "known_error": "In our tests on 61 crystals, our DFT code and VASP agreed within 0.05 eV on a centre and 1 point on a share nine times in ten, but another choice of orbitals often changes a share by 10 to 60% of itself, and typically moves a centre by 0.1 eV, or by 0.3 for an early metal's d and 0.7 for a metal's p."}, "notes": ["Our DFT code projects the states on free atoms' orbitals, made orthogonal by Löwdin's method, and our own script averages over energy, so counts and shares are approximate.", "A shell's centre is the mean energy of the middle 80% of its filled states, over all its element's atoms, and its marks are the means around their 10% and 90% points. Its count includes its share of the bonds, so a formally empty shell has one too.", "Energies are from the Fermi level, and states are counted down to −12 eV, or −17 for Zr 4d. A shell may have gaps between its marks, so its centre is a mean and needn't be a level. Weight in a distant band can pull a mark far out, and the centre too.", "Densities of states are of both spins, and are converged to about 5%, except beside narrow peaks and in dips. Those at the Fermi level are averaged over about 0.1 eV, so beside a steep edge they take in its tail.", "The rest of the states lies in shells that aren't named, such as most elements' outer s, or in no orbital, as between the atoms. Most metals' empty p shells aren't projected on, so their neighbours' counts and shares take in part of that weight.", "The remaining notes are on the crystal's structure and ground state.", "r²SCAN puts the magnetic metals Cr, Fe and Co too low in energy beside many of their compounds, so one that has been made can seem unstable, most of all where that element is among its competing phases.", "r²SCAN can give a metal moments that are too large, or that the real one lacks, and can choose the wrong order."], "values": {"filled_shells": {"Zr 4d": {"electrons_per_atom": 3.0, "centre_eV": -2.64, "lower_mark_eV": -4.3, "upper_mark_eV": -0.7}, "Co 3d": {"electrons_per_atom": 7.7, "centre_eV": -2.39, "lower_mark_eV": -3.8, "upper_mark_eV": -1.3}, "Ru 4d": {"electrons_per_atom": 7.4, "centre_eV": -2.68, "lower_mark_eV": -4.1, "upper_mark_eV": -1.4}}, "states_at_the_fermi_level_per_eV_per_atom": 0.45, "mean_states_per_eV_per_atom_in_ranges_from_the_fermi_level": {"−1.5 to 0 eV": 0.65, "−0.3 to 0 eV": 0.47, "0 to 0.3 eV": 0.4, "0 to 1.5 eV": 0.86}, "shares_at_the_fermi_level_percent": {"Zr 4d": 54, "Ru 4d": 15, "Co 3d": 11, "the rest": 20}, "states_at_the_fermi_level_per_eV_per_atom_of_its_element": {"Zr 4d": 0.48, "Co 3d": 0.29, "Ru 4d": 0.2}}, "structure": {"cell": {"a": 3.239, "c": 9.767}, "sites": [["Zr", "1a", 0, 0, 0], ["Zr", "2g", 0, 0, 0.3362], ["Co", "1d", 0.5, 0.5, 0.5], ["Ru", "2h", 0.5, 0.5, 0.1673]], "relaxed_in": "r²SCAN", "starting_structure": "a calculated one from the Alexandria database"}, "ground_state": {"method": "r²SCAN", "program": "our DFT code", "energy_above_hull_meV_per_atom": 9, "magnetic_order": "ferromagnetic"}, "notes_on_the_results": {"notes": ["Within 1.5 eV of the Fermi level the density of states, per eV and atom and averaged over about 0.1 eV, is highest (1.75) at the lower end of that range. Within 1.5 eV of the Fermi level it is lowest (0.38) at +0.30 eV."]}, "run_times": {"this_property": ["Our DFT code, r²SCAN single point with density of states (6 atoms, 484 k-points, 2,800-point k-mesh for the density of states, spin-polarised): 25 s on 16 vCPUs (AMD EPYC)."]}}